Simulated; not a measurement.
{"property": "binding energies and charge levels of a defect pair", "host": "crystalline InGaZnO₄, with Ga and Zn ordered in rows", "formula": "InGaZnO4", "space_group": "P2/m", "defect": "N on a site of O next to a vacancy of Ga", "symbol": "N_O–v_Ga", "method": "The defects' values and the gaps are calculated by DFT, and not measured. The main ones are the hybrid HSE06's, with PBE0's and r²SCAN's beside them where those were obtained. The program is the DFT code (and for some runs version 0.2.0), a plane-wave PAW code, at 420 eV, with one mean-value k-point in each supercell. In every functional the cell is held at r²SCAN's lattice, and the host's sites and the distances between them are r²SCAN's. At each charge r²SCAN relaxed many starts in the small cell (sites, bonds made or broken, spins and random moves), and the best of those in the main cell. HSE06 then relaxed the best few at the charges that might be stable, with further starts where a carrier might settle on one atom. PBE0, whose gap is wider, relaxed HSE06's lowest states again. Charged cells have Kumagai and Oba's correction (Phys. Rev. B 89, 195205), by our own code, with the static permittivity. Band edges are the perfect crystal's in the same functional, a hybrid's from a coarse mesh plus r²SCAN's change to a fine one, and they aren't shifted to the measured gap. As a check of the size, r²SCAN's lowest structures were relaxed again in the large cell. There is no spin–orbit coupling, dispersion term or vibrational energy. Each run's spin is collinear and fixed. Open shells with no net spin were tried only on dangling bonds in a covalent crystal, or where some moments had turned over by themselves. Holes on separate anions were mostly tried only with parallel spins, so their net spin is undecided.", "known_error": "Against 60 measured levels of pairs, most of them in Si and none a deep one in an oxide, this method's HSE06 missed by 0.09 eV on average and by at most 0.42, so close levels or spins may be in the wrong order, and 14 of the 60 came out metastable or at or beyond a band's edge. Against 18 measured binding energies HSE06 missed by 0.21 eV on average and by at most 0.74, nearly always binding too strongly. Other functionals' values weren't checked against measurements. Levels in wide-gap oxides and nitrides are probably less sure, since they move with the share of exact exchange. The large cell moved about 95% of r²SCAN's levels and bindings by 0.09 eV or less, though it tends to move a layered host's further. Searching 61 defects again, with three times the random moves, found a lower state in HSE06 for 5 of them, by 0.2 to 0.5 eV, and at 7 of 183 stable charges.", "definitions": "The two parts are nearest neighbours of their kinds of site, and an interstitial lies beside its partner or on an atom beside it. A binding energy is the separate parts' energy less the pair's, so it's positive where they attract. At a fixed charge the parts share it in the cheapest way that their counted states allow, which may leave a hole (h⁺) or an electron (e⁻) to the crystal. At a given Fermi level each has its own stable charge, and electrons come and go at that level. A neutral defect is the lowest of its neutral state and its charged ones with their carriers given to the crystal, at the band's edge or self-trapped. Each charge has the lowest sites, shape and spin that were found for it, so a level may join states on unlike sites. Levels are thermodynamic. Stable charges, structures and unlabelled values are HSE06's. A level at or just beyond an edge is of a localised state, and may lie inside the real gap, above all where HSE06's is too narrow. Another functional's values are for the same charges, from its own valence band, and may lie outside its own gap. They're left out where no such state was obtained in it, or its lowest isn't counted. A state isn't counted if a carrier has over 30% of its weight spread on the far half of the atoms, so shallow, hydrogen-like levels are missing, and such a donor or acceptor shows as charged across the gap. Nor is one in which the host breaks down at an extreme charge, by joining its anions with more holes than the parts bring or by further atoms leaving their sites, though most that have a milder charge's shape do count, as do most pairs with v_O at +2. Such states weren't searched in full. A state's energy is its cell's less the perfect cell's, with its electrons exchanged at the valence band's top and no reservoir for its atoms. Its nearest atoms are in Å from its middle. An atom's moment is the spin in its share of the cell, which can be a neighbour's dangling bond's. A small v is a vacancy.", "notes_with_values_in_HSE06_unless_they_name_another_method": ["Some of these results are doubtful; see the notes after them."], "band_gap_eV": {"HSE06": 2.98, "PBE0": 3.68, "r2SCAN": 1.78}, "binding_energies": {"at_fixed_charge": [{"reaction": "N_O(+4) + v_Ga(0) → N_O–v_Ga(+4)", "binding_eV": {"HSE06": 5.78, "PBE0": 5.72, "r2SCAN": 5.82, "r2SCAN_in_the_large_cell": 5.92}}, {"reaction": "N_O(+2) + v_Ga(0) → N_O–v_Ga(+2)", "binding_eV": {"HSE06": 6.02, "PBE0": 6.02, "r2SCAN": 5.98, "r2SCAN_in_the_large_cell": 6.01}}, {"reaction": "N_O(+1) + v_Ga(0) → N_O–v_Ga(+1)", "doubt": "Undecided, since in HSE06 it would move by -0.9 eV with the rearranged states that aren't counted.", "binding_eV": {"HSE06": 5.26}}, {"reaction": "N_O(0) + v_Ga(0) → N_O–v_Ga(0)", "binding_eV": {"HSE06": 3.36, "PBE0": 3.36, "r2SCAN": 3.27, "r2SCAN_in_the_large_cell": 3.27}}, {"reaction": "N_O(0) + v_Ga(-3) → N_O–v_Ga(-3)", "binding_eV": {"HSE06": -0.21, "PBE0": -0.21, "r2SCAN": -0.23, "r2SCAN_in_the_large_cell": -0.19}}], "by_fermi_level_in_HSE06": [{"fermi_level": "the valence band's top", "reaction": "N_O(+5) + v_Ga(0) + e⁻ → N_O–v_Ga(+4)", "doubt": "Undecided, since in HSE06 it would move by -1.3 eV with the rearranged states that aren't counted.", "binding_eV": {"HSE06": 5.59}}, {"fermi_level": "mid-gap", "reaction": "N_O(0) + v_Ga(0) → N_O–v_Ga(+2) + 2 e⁻", "binding_eV": {"HSE06": 4.74}}, {"fermi_level": "the conduction band's bottom", "reaction": "N_O(-1) + v_Ga(-3) → N_O–v_Ga(-3) + e⁻", "binding_eV": {"HSE06": -1.08}}], "between_neutral_defects_in_HSE06": {"binding_eV": {"HSE06": 3.36}, "with_their_carriers_in_the_crystal": []}}, "stable_charges_in_HSE06": [4, 2, 1, 0, -3], "charge_transition_levels": [{"transition": "(+4/+2)", "above_valence_band_eV": {"HSE06": 1.12, "PBE0": 1.48, "r2SCAN": 0.1, "r2SCAN_in_the_large_cell": 0.04}, "below_conduction_band_in_HSE06_eV": 1.86}, {"transition": "(+2/+1)", "above_valence_band_eV": {"HSE06": 2.01, "PBE0": 2.4, "r2SCAN": 1.05, "r2SCAN_in_the_large_cell": 1.03}, "below_conduction_band_in_HSE06_eV": 0.97}, {"transition": "(+1/0)", "above_valence_band_eV": {"HSE06": 2.35, "PBE0": 2.73, "r2SCAN": 1.27, "r2SCAN_in_the_large_cell": 1.27}, "below_conduction_band_in_HSE06_eV": 0.64}, {"transition": "(0/-3)", "above_valence_band_eV": {"HSE06": 2.84, "PBE0": 3.22, "r2SCAN": 1.82, "r2SCAN_in_the_large_cell": 1.81}, "below_conduction_band_in_HSE06_eV": 0.15}], "levels_of_metastable_charges_between": [{"transition": "(+4/+3)", "above_valence_band_eV": {"HSE06": 1.88, "r2SCAN": 0.5}, "below_conduction_band_in_HSE06_eV": 1.1}, {"transition": "(+3/+2)", "above_valence_band_eV": {"HSE06": 0.36, "r2SCAN": -0.31}, "below_conduction_band_in_HSE06_eV": 2.62}, {"transition": "(-1/-2)", "above_valence_band_eV": {"HSE06": 2.93, "r2SCAN": 1.66}, "below_conduction_band_in_HSE06_eV": 0.05}, {"transition": "(-2/-3)", "above_valence_band_eV": {"HSE06": 2.43, "r2SCAN": 1.62}, "below_conduction_band_in_HSE06_eV": 0.56}], "parts_alone": {"N_O": {"stable_charges_in_HSE06": [5, 4, 0, -1], "charge_transition_levels": [{"transition": "(+5/+4)", "above_valence_band_eV": {"HSE06": 0.19, "PBE0": 0.57, "r2SCAN": -0.74, "r2SCAN_in_the_large_cell": -0.77}, "below_conduction_band_in_HSE06_eV": 2.79}, {"transition": "(+4/0)", "above_valence_band_eV": {"HSE06": 1.05, "PBE0": 1.43, "r2SCAN": -0.01, "r2SCAN_in_the_large_cell": -0.07}, "below_conduction_band_in_HSE06_eV": 1.94}, {"transition": "(0/-1)", "above_valence_band_eV": {"HSE06": 2.12, "PBE0": 2.51, "r2SCAN": 1.29, "r2SCAN_in_the_large_cell": 1.28}, "below_conduction_band_in_HSE06_eV": 0.86}], "levels_of_metastable_charges_between": [{"transition": "(+4/+3)", "above_valence_band_eV": {"HSE06": 1.47, "PBE0": 1.85, "r2SCAN": 0.23, "r2SCAN_in_the_large_cell": 0.19}, "below_conduction_band_in_HSE06_eV": 1.51}, {"transition": "(+3/+2)", "above_valence_band_eV": {"HSE06": 1.02, "PBE0": 1.41, "r2SCAN": 0.13, "r2SCAN_in_the_large_cell": -0.02}, "below_conduction_band_in_HSE06_eV": 1.96}, {"transition": "(+2/+1)", "above_valence_band_eV": {"HSE06": 1.25}, "below_conduction_band_in_HSE06_eV": 1.73}, {"transition": "(+1/0)", "above_valence_band_eV": {"HSE06": 0.44}, "below_conduction_band_in_HSE06_eV": 2.54}]}, "v_Ga": {"stable_charges_in_HSE06": [0, -3], "charge_transition_levels": [{"transition": "(0/-3)", "above_valence_band_eV": {"HSE06": 1.64, "PBE0": 2.03, "r2SCAN": 0.66, "r2SCAN_in_the_large_cell": 0.66}, "below_conduction_band_in_HSE06_eV": 1.34}], "levels_of_metastable_charges_between": [{"transition": "(0/-1)", "above_valence_band_eV": {"HSE06": 1.85, "PBE0": 2.24, "r2SCAN": 0.33, "r2SCAN_in_the_large_cell": 0.33}, "below_conduction_band_in_HSE06_eV": 1.13}, {"transition": "(-1/-2)", "above_valence_band_eV": {"HSE06": 1.47, "PBE0": 1.85, "r2SCAN": 0.66, "r2SCAN_in_the_large_cell": 0.66}, "below_conduction_band_in_HSE06_eV": 1.51}, {"transition": "(-2/-3)", "above_valence_band_eV": {"HSE06": 1.61, "PBE0": 2.0, "r2SCAN": 0.99, "r2SCAN_in_the_large_cell": 0.98}, "below_conduction_band_in_HSE06_eV": 1.37}]}}, "states": [{"method": "HSE06", "charge": 5, "stable_for_fermi_levels_eV": null, "net_spin_μB": 1, "structure": "One N lies 0.72 Å from a 5-fold site of Ga, with 3 O at 1.21 to 1.30 Å. A 4-fold site of O is empty, 2.54 Å from the N. Of the host's other atoms, these have drawn apart: Ga–O from 1.89 to 2.84 Å, O–Zn from 2.00 to 2.61 Å and O–Zn from 1.98 to 2.59 Å. Its largest moments, in μB, are 0.64 on O and 0.23 on O.", "energy_eV": {"HSE06": 3969.249}, "of_which_Kumagai_Oba_correction_eV": 2.555}, {"method": "HSE06", "charge": 4, "stable_for_fermi_levels_eV": [0.0, 1.12], "net_spin_μB": 0, "structure": "One O lies between the sites, with 1 N at 1.23 Å, 2 O at 2.14 to 2.16 Å and 1 Zn at 2.41 Å. One O lies between the sites, with 1 N at 1.23 Å, 2 O at 2.14 to 2.15 Å and 1 Zn at 2.49 Å. One N lies 0.44 Å from a 5-fold site of Ga, with 3 O at 1.23 to 1.27 Å. A 4-fold site of O is empty, 2.86 Å from the O, 1.11 Å from the O and 2.16 Å from the N. A 4-fold site of O is empty, 1.89 Å from the O, 1.91 Å from the O and 1.75 Å from the N. A 4-fold site of O is empty, 1.13 Å from the O, 2.84 Å from the O and 2.11 Å from the N.", "energy_eV": {"HSE06": 3967.892}, "of_which_Kumagai_Oba_correction_eV": 1.456, "nearest_atoms": ["O 0.45 0.98 0.00", "O -0.65 -0.85 -0.05", "N -0.59 0.36 -0.18", "O -1.66 1.00 -0.43", "Zn 3.15 0.11 -0.27", "Zn 1.36 3.20 -0.25", "Ga 1.58 -2.87 -0.36", "Zn -2.14 -2.83 -0.31", "Ga 1.28 1.09 -3.04", "O 1.26 -2.61 -2.28", "O 2.81 0.18 -2.39", "Zn -0.35 -1.71 -3.04", "In -0.33 -1.93 2.81", "In -2.11 1.18 2.87", "O 1.28 2.87 -2.46", "O -0.24 0.19 -2.67", "In 1.55 1.23 2.99", "O 1.27 -0.81 3.50", "O -0.33 2.00 3.54", "O 1.26 -2.71 1.46", "O -1.99 -2.73 -2.55", "O -1.90 -2.74 1.63", "O 1.45 3.02 1.69", "O -1.92 -0.80 3.68", "O 3.00 0.25 1.66"]}, {"method": "HSE06", "charge": 3, "stable_for_fermi_levels_eV": null, "net_spin_μB": 1, "structure": "One O lies between the sites, with 1 N at 1.29 Å, 3 O at 2.22 to 2.77 Å and 1 In at 2.47 Å. One N lies 0.82 Å from a 5-fold site of Ga, with 3 O at 1.29 to 1.37 Å. A 4-fold site of O is empty, 1.72 Å from the O and 2.55 Å from the N. A 4-fold site of O is empty, 1.24 Å from the O and 1.47 Å from the N. The two empty sites are 2.85 Å apart. Those two atoms are 1.29 Å apart. Of the host's other atoms, these have drawn apart: O–Zn from 1.98 to 2.59 Å. Its largest moments, in μB, are 0.45 on N, 0.19 on O, 0.19 on O and 0.11 on O.", "energy_eV": {"HSE06": 3969.775}, "of_which_Kumagai_Oba_correction_eV": 0.757}, {"method": "HSE06", "charge": 2, "stable_for_fermi_levels_eV": [1.12, 2.01], "net_spin_μB": 0, "structure": "One O lies between the sites, with 1 N at 1.21 Å, 2 O at 2.11 to 2.70 Å, 1 Zn at 2.60 Å and 1 In at 2.70 Å. One N lies between the sites, with 2 O at 1.21 to 1.29 Å. A 4-fold site of O is empty, 1.54 Å from the O and 1.31 Å from the N. A 5-fold site of Ga is empty, 1.22 Å from the O and 1.12 Å from the N. A 4-fold site of O is empty, 1.51 Å from the O and 2.55 Å from the N. Those two atoms are 1.21 Å apart.", "energy_eV": {"HSE06": 3970.138}, "of_which_Kumagai_Oba_correction_eV": 0.27, "nearest_atoms": ["O 0.22 0.39 0.10", "N -0.91 -0.03 0.20", "O -1.77 0.47 -0.62", "O -0.28 -2.52 -0.92", "Zn 1.35 2.63 -0.57", "Zn 3.17 -0.56 -0.58", "O -0.24 -0.35 -2.92", "Ga 1.29 0.50 -3.29", "In 1.48 0.62 2.48", "In -0.33 -2.51 2.55", "In -2.11 0.57 2.61", "O 2.83 -0.41 -2.67", "O 1.27 2.29 -2.68", "O 1.25 -1.32 3.29", "O -0.31 1.40 3.28", "O 1.42 2.46 1.37", "O -1.98 2.40 1.26", "O -1.92 -1.38 3.47", "Zn -3.68 -0.55 -0.55", "Ga -1.96 2.59 -0.64", "O -3.59 -0.41 1.43", "O 3.00 -0.38 1.35", "Zn -0.33 -2.31 -2.98"], "next_state_found": {"method": "HSE06", "higher_by_eV": {"HSE06": 0.15}, "net_spin_μB": 0, "structure": "One O lies between the sites, with 1 N at 1.22 Å, 2 O at 2.10 to 2.63 Å and 1 In at 2.56 Å. One N lies between the sites, with 2 O at 1.22 to 1.26 Å. A 4-fold site of O is empty, 1.43 Å from the O and 1.20 Å from the N. A 4-fold site of O is empty, 1.50 Å from the O and 2.57 Å from the N. A 5-fold site of Ga is empty, 1.26 Å from the O and 1.21 Å from the N. Those two atoms are 1.22 Å apart."}}, {"method": "HSE06", "charge": 1, "stable_for_fermi_levels_eV": [2.01, 2.35], "net_spin_μB": 1, "structure": "One O lies between the sites, with 1 N at 1.29 Å, 2 O at 2.23 to 2.69 Å, 1 In at 2.36 Å and 1 Zn at 2.58 Å. One N lies between the sites, with 2 O at 1.29 to 1.40 Å and 1 In at 2.34 Å. A 4-fold site of O is empty, 1.41 Å from the O and 1.19 Å from the N. A 5-fold site of Ga is empty, 1.36 Å from the O and 1.38 Å from the N. A 4-fold site of O is empty, 1.62 Å from the O and 2.71 Å from the N. Those two atoms are 1.29 Å apart. Its largest moments, in μB, are 0.58 on N and 0.28 on O.", "energy_eV": {"HSE06": 3972.153}, "of_which_Kumagai_Oba_correction_eV": -0.0, "nearest_atoms": ["O 0.27 0.36 0.20", "N -0.98 0.05 0.36", "O -1.78 0.54 -0.68", "Zn 1.31 2.56 -0.65", "O -0.26 -2.59 -1.04", "Zn 3.16 -0.58 -0.68", "In 1.42 0.60 2.25", "O -0.22 -0.39 -3.06", "In -2.06 0.55 2.37", "Ga 1.31 0.47 -3.38", "In -0.33 -2.51 2.45", "O 1.28 2.26 -2.77", "O 2.85 -0.44 -2.77", "O 1.25 -1.32 3.18", "O 1.43 2.52 1.29", "O -0.30 1.40 3.20", "O -1.99 2.50 1.22", "Ga -1.95 2.50 -0.70", "O -1.92 -1.37 3.37", "Zn -3.60 -0.51 -0.66", "O -3.65 -0.45 1.33", "O 3.02 -0.41 1.24", "Zn -0.32 -2.34 -3.06"], "next_state_found": {"method": "HSE06", "higher_by_eV": {"HSE06": 0.24}, "net_spin_μB": 1, "structure": "One O lies between the sites, with 1 N at 1.29 Å, 2 O at 2.23 to 2.66 Å, 1 In at 2.35 Å and 1 Zn at 2.49 Å. One N lies between the sites, with 2 O at 1.29 to 1.39 Å and 1 In at 2.34 Å. A 4-fold site of O is empty, 1.46 Å from the O and 1.21 Å from the N. A 5-fold site of Ga is empty, 1.39 Å from the O and 1.39 Å from the N. A 4-fold site of O is empty, 1.60 Å from the O and 2.69 Å from the N. Those two atoms are 1.29 Å apart. Of the host's other atoms, these have drawn together: In–O from 3.27 to 2.33 Å. Its largest moments, in μB, are 0.58 on N and 0.27 on O."}}, {"method": "HSE06", "charge": 0, "stable_for_fermi_levels_eV": [2.35, 2.84], "net_spin_μB": 2, "structure": "One N lies 0.65 Å from a 4-fold site of O, with 1 O at 1.23 Å and 2 Zn at 2.18 to 2.19 Å. One O lies between the sites, with 1 N at 1.23 Å, 1 In at 2.36 Å, 4 O at 2.88 to 3.03 Å and 2 Zn at 2.93 to 2.95 Å. A 4-fold site of O is empty, 2.26 Å from the N and 1.04 Å from the O. A 5-fold site of Ga is empty, 1.52 Å from the N and 1.43 Å from the O. The two empty sites are 1.94 Å apart. Those two atoms are 1.23 Å apart. Its largest moments, in μB, are 1.14 on N and 0.61 on O.", "energy_eV": {"HSE06": 3974.501}, "of_which_Kumagai_Oba_correction_eV": 0, "nearest_atoms": ["N 0.82 0.47 -0.60", "O 0.16 0.09 0.37", "O -0.46 -2.43 -1.18", "O -2.33 0.82 -1.19", "Zn 2.84 -0.34 -0.75", "Zn 1.14 2.63 -0.76", "In 1.30 0.75 2.32", "In -2.26 0.75 2.32", "In -0.49 -2.34 2.33", "O -0.41 -0.24 -3.35", "O -0.49 1.54 3.13", "O 1.08 -1.19 3.14", "O -2.07 -1.20 3.26", "O 1.25 2.62 1.22", "O 2.89 -0.25 1.24", "Ga 1.12 0.65 -3.51", "Zn -0.52 -2.17 -3.20", "Zn -2.14 0.65 -3.20"], "next_state_found": {"method": "HSE06", "higher_by_eV": {"HSE06": 0.08}, "net_spin_μB": 2, "structure": "One O lies 0.95 Å from a 5-fold site of Ga, with 1 N at 1.21 Å, 5 O at 2.81 to 3.12 Å, 3 In at 2.88 to 3.44 Å, 2 Zn at 2.90 to 2.94 Å and 1 Ga at 3.47 Å. One N lies on a 4-fold site of O, with 1 O at 1.21 Å and 3 In at 2.36 to 2.48 Å. A 4-fold site of O is empty, 1.48 Å from the O and 2.63 Å from the N. Those two atoms are 1.21 Å apart. Its largest moments, in μB, are 0.97 on N and 0.78 on O."}}, {"method": "HSE06", "charge": -1, "stable_for_fermi_levels_eV": null, "net_spin_μB": 1, "structure": "One O lies between the sites, with 1 N at 1.33 Å, 1 In at 2.19 Å, 1 Ga at 2.76 Å, 2 O at 2.77 to 2.80 Å and 1 Zn at 2.80 Å. One N lies 0.41 Å from a 4-fold site of O, with 1 O at 1.33 Å, 1 Ga at 1.95 Å and 1 Zn at 2.00 Å. A 5-fold site of Ga is empty, 1.50 Å from the O and 1.82 Å from the N. A 4-fold site of O is empty, 1.19 Å from the O and 2.51 Å from the N. The two empty sites are 1.94 Å apart. Those two atoms are 1.33 Å apart. Its largest moments, in μB, are 0.63 on N and 0.26 on O.", "energy_eV": {"HSE06": 3977.649}, "of_which_Kumagai_Oba_correction_eV": 0.287}, {"method": "HSE06", "charge": -2, "stable_for_fermi_levels_eV": null, "net_spin_μB": 2, "structure": "One N lies on a 4-fold site of O, with 1 Ga at 1.92 Å and 2 Zn at 1.97 to 2.40 Å. A 5-fold site of Ga is empty, 2.12 Å from the N. Its largest moments, in μB, are 1.70 on N.", "energy_eV": {"HSE06": 3980.581}, "of_which_Kumagai_Oba_correction_eV": 0.821}, {"method": "HSE06", "charge": -3, "stable_for_fermi_levels_eV": [2.84, 2.98], "net_spin_μB": 1, "structure": "One N lies on a 4-fold site of O, with 1 Ga at 1.87 Å and 2 Zn at 1.93 Å. A 5-fold site of Ga is empty, 2.43 Å from the N. Its largest moments, in μB, are 0.89 on N.", "energy_eV": {"HSE06": 3983.007}, "of_which_Kumagai_Oba_correction_eV": 1.717, "nearest_atoms": ["N 0.02 0.01 -1.21", "Ga 1.64 0.94 -1.11", "Zn -1.67 0.94 -1.12", "Zn -0.02 -1.92 -1.14", "O -0.04 -0.02 3.33", "O 1.87 1.07 0.76", "O -1.93 1.14 0.88", "O 0.02 -2.25 0.85", "O 1.68 0.97 -3.19", "O -1.76 0.93 -3.28", "O -0.08 -2.00 -3.29", "In -0.04 -0.03 -4.15"], "next_state_found": {"method": "HSE06", "higher_by_eV": {"HSE06": 0.02}, "net_spin_μB": 1, "structure": "One N lies 0.32 Å from a 4-fold site of O, with 2 Zn at 1.90 Å and 1 Ga at 1.93 Å. A 5-fold site of Ga is empty, 2.16 Å from the N. Of the host's other atoms, these have drawn together: In–O from 3.38 to 2.40 Å. Its largest moments, in μB, are 0.89 on N."}}, {"method": "HSE06", "charge": -4, "stable_for_fermi_levels_eV": null, "net_spin_μB": 0, "structure": "One N lies 0.61 Å from a 4-fold site of O, with 1 Ga at 1.85 Å, 2 Zn at 1.92 Å and 1 In at 2.16 Å. A 5-fold site of Ga is empty, 2.76 Å from the N.", "energy_eV": {"HSE06": 3986.554}, "of_which_Kumagai_Oba_correction_eV": 2.851}], "search": {"charges_tried": [-6, -5, -4, -3, -2, -1, 0, 1, 2, 3, 4, 5, 6], "r2SCAN_relaxations_in_the_small_cell": 761, "r2SCAN_relaxations_in_the_main_cell": 86, "HSE06_relaxations": 42}, "host_crystal": {"lattice": "relaxed in r²SCAN", "primitive_cell_Å": ["6.6339 0.0247 0.0277", "-1.6478 2.8541 0.0000", "1.6985 0.9806 8.6079"], "atoms_Å": ["Ga 1.6543 2.8578 0.0470", "In 1.6927 2.8800 5.5759", "Ga 0.0327 1.9216 2.4968", "O 1.6350 2.8467 2.2002", "O 0.0520 1.9327 0.3436", "O 6.6606 1.9428 4.4664", "O 5.0066 0.9878 6.7130", "Zn 1.6929 0.9774 8.5639", "In 5.0097 2.8923 5.5897", "Zn 3.3403 1.9285 2.5878", "O 5.0529 2.9173 2.3209", "O 3.2680 1.8868 0.2505", "O 3.3670 1.9440 4.5695", "O 1.6662 0.9620 6.5822"], "static_permittivity_in_r2SCAN_xx_yy_zz": [9.2, 9.1, 17.2], "supercells": {"small": {"atoms": 84, "nearest_image_Å": 9.9}, "main": {"atoms": 168, "nearest_image_Å": 13.2, "matrix": [[-2, -3, 1], [0, 3, -1], [-1, -3, -1]], "k_point": [0.147, 0.187, -0.292]}, "large": {"atoms": 336, "nearest_image_Å": 17.3}}}, "notes_on_the_results": {"notes_with_values_in_HSE06_unless_they_name_another_method": ["N_O–v_Ga(+4) has more of the host's atoms off their sites than at -4, so its further carriers may be held by the rearranged host as much as by the defect.", "N_O–v_Ga(+4) fits a point charge poorly, so its correction may be off by 0.2 eV, by a rough estimate.", "N_O–v_Ga(+2) has more of the host's atoms off their sites than at -4, so its further carriers may be held by the rearranged host as much as by the defect.", "N_O–v_Ga(+1) has more of the host's atoms off their sites than at -4, so its further carriers may be held by the rearranged host as much as by the defect.", "N_O–v_Ga(0) has more of the host's atoms off their sites than at -4, so its further carriers may be held by the rearranged host as much as by the defect.", "N_O(+5) moves, in r²SCAN, by +0.27 eV in the large cell, so its energy isn't converged with the size.", "N_O(+5) has a charge correction of 3.1 eV, so its energy is less sure.", "N_O(+5) fits a point charge poorly, so its correction may be off by 0.3 eV, by a rough estimate.", "N_O(+4) moves, in r²SCAN, by +0.24 eV in the large cell, so its energy isn't converged with the size.", "N_O(+4) fits a point charge poorly, so its correction may be off by 0.2 eV, by a rough estimate.", "N_O(+2) has more of the host's atoms off their sites than at -1, so its further carriers may be held by the rearranged host as much as by the defect.", "v_Ga(0) has more of the host's atoms off their sites than at -3, so its further carriers may be held by the rearranged host as much as by the defect.", "In r²SCAN, at some Fermi levels, the atoms of v_Ga are lower as another defect of charge +1, which isn't counted. There: One O lies 0.59 Å from a 5-fold site of Ga, with 1 O at 1.28 Å. A 4-fold site of O is empty, 1.86 Å from the O. Its largest moments, in μB, are 0.96 on O, 0.43 on O, 0.23 on O and 0.23 on O.", "v_Ga(+1) has a state in which atoms of the host have joined or left their sites to take the further holes, which isn't counted. It would lie under the less positive charges for a Fermi level below 1.30 eV."]}, "run_times": ["search of many r²SCAN relaxations, four at a time, in the small cell, 17 runs (83 to 84 atoms): 1,002 to 3,836 s each on 16 vCPUs (AMD EPYC, Intel Xeon).", "r²SCAN relaxation, in the main cell, 91 runs: 79 to 423 s each on 8 vCPUs (AMD EPYC, Intel Xeon).", "HSE06 band edges, in the primitive cell (14 atoms): 20 s on 32 vCPUs (AMD EPYC).", "r²SCAN band edges, in the primitive cell, 2 runs (14 atoms): 8 to 75 s each on 32 vCPUs (AMD EPYC).", "HSE06 relaxation, in the main cell, 43 runs: 7 to 29 s each on one H100.", "r²SCAN relaxation, in the large cell: 64 s on 32 vCPUs (AMD EPYC).", "r²SCAN relaxation, in the large cell, 6 runs: 8 to 13 s each on one H100.", "PBE0 relaxation, in the main cell, 7 runs: 7 to 10 s each on one H100.", "PBE0 band edges, in the primitive cell (14 atoms): 19 s on 32 vCPUs (AMD EPYC)."]}